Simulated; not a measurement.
{"formula": "BaCa3(CO3)4", "space_group": "R32", "property": "elastic stiffness", "method": {"name": "r²SCAN, from the stresses under strains of about 1% with the atoms relaxed, at 0 K", "program": "dft", "known_error": "In our tests of r²SCAN on semiconductors and insulators without moments, the bulk modulus was typically 6% from the measured one (167 crystals), and the shear modulus 4%, mostly too high (57)."}, "notes": ["The constants are the independent ones, in Voigt's notation, with x along a and y in the plane of a and b.", "The remaining notes are on the crystal's structure and ground state.", "The gap in r²SCAN is typically 20 to 30% too narrow, by our tests."], "structure": {"cell": {"a": 10.248, "c": 8.893}, "sites": [["Ba", "3a", 0, 0, 0], ["Ca", "9d", 0.5388, 0, 0], ["C", "3b", 0, 0, 0.5], ["C", "9e", 0.4599, 0, 0.5], ["O", "9e", 0.5864, 0, 0.5], ["O", "9e", 0.8742, 0, 0.5], ["O", "18f", 0.003, 0.2089, 0.8165]], "relaxed_in": "r²SCAN", "starting_structure": "a calculated one from the Alexandria database"}, "values": {"bulk_modulus_GPa": null, "shear_modulus_GPa": null, "young_modulus_GPa": null, "poisson_ratio": null, "elastically_stable": false, "elastic_constants_GPa": {"C11": 118, "C12": 87.1, "C13": 55.4, "C33": 76.1, "C44": 17.3, "C14": 29.6}, "density_g_per_cm3": 3.06}, "ground_state": {"method": "r²SCAN", "program": "dft", "energy_above_hull_meV_per_atom": 21, "magnetic_order": "none"}, "notes_on_the_results": {"notes": ["The crystal is mechanically unstable, and has no moduli: a strain in the proportions ε₅ = −1, ε₆ = 1 lowers its energy."]}, "run_times": {"this_property": ["r²SCAN relaxation in a fixed cell for the elastic constants, 5 runs (20 atoms, 100 k-points): from 9 s (2 steps) to 39 s (8 steps) on 16 vCPUs (AMD EPYC), summing to 2.6 min."]}}